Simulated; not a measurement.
{"formula": "KPbScBr6", "space_group": "P-31c", "property": "lattice thermal conductivity", "of": {"temperature_K": 300}, "method": {"name": "harmonic phonons by finite displacements in r²SCAN+rVV10", "program": "Our DFT code for the forces and phonopy 4.13 for the interpolation, with our own scripts for the force constants and sums", "known_error": "In our tests of r²SCAN, 11 of 136 crystals with a measured structure had an imaginary mode, and in 7 crystals whose lowest mode was at 20i to 73i cm⁻¹, VASP's lay within 9 cm⁻¹ of it."}, "notes": ["The vibrations are calculated without spin–orbit coupling, which can shift them with such heavy atoms.", "The remaining notes are on the crystal's structure and ground state.", "The gap of a halide in r²SCAN+rVV10 is typically 25 to 35% too narrow, by our tests.", "With spin–orbit coupling a gap in r²SCAN+rVV10 is usually too narrow, so it needn't be nearer the real one than the gap without."], "caution": "Some of these results are doubtful; see the notes after them.", "values": {"conductivity_W_per_m_K": null}, "structure": {"cell": {"a": 7.404, "c": 13.211}, "sites": [["K", "2b", 0, 0, 0], ["Pb", "2c", "1/3", "2/3", 0.25], ["Sc", "2d", "2/3", "1/3", 0.25], ["Br", "12i", 0.0366, 0.3835, 0.6317]], "relaxed_in": "r²SCAN+rVV10", "starting_structure": "a calculated one from the Alexandria database"}, "ground_state": {"method": "r²SCAN+rVV10", "program": "our DFT code", "energy_above_hull_meV_per_atom": 29, "magnetic_order": "none"}, "notes_on_the_results": {"notes": ["No conductivity was calculated, since the Boltzmann equation needs every phonon to be real.", "There are imaginary modes at 2 of the 4 wavevectors that were calculated. The lowest calculated mode is 21i cm⁻¹ at Γ. It has 81% of its kinetic energy on Br and 11% on Pb. K moves furthest. So the crystal would probably distort at 0 K, unless zero-point motion prevents it. Heat can make such a structure stable, which harmonic phonons can't show."]}, "run_times": {"this_property": ["Our DFT code, r²SCAN+rVV10 single point (18 atoms, 32 k-points): 41 s on 4 vCPUs (Intel Xeon).", "Our DFT code, r²SCAN+rVV10 single point, 47 runs: from 15 s (18 atoms, 32 k-points) to 61 s (36 atoms, 16 k-points) on 16 vCPUs, summing to 28 min.", "Our DFT code, r²SCAN DFPT permittivity and Born charges with their ground state (18 atoms, 18 k-points, further k-points of its own for the field's response): 21 s on 16 vCPUs (Intel Xeon).", "phonopy, phonon spectrum and thermal properties from given force constants (18 atoms): 4 s on 4 vCPUs (AMD EPYC).", "phonopy, phonon density of states from given force constants (18 atoms): 2 s on 4 vCPUs (AMD EPYC).", "Together these used 7.5 vCPU-hours."]}}